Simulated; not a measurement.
{"formula": "La2Ni4GeP3", "space_group": "P-4m2", "property": "Bader charges", "method": {"name": "r²SCAN, with Bader's analysis of the density", "program": "our DFT code", "known_error": "In our tests on over 100 crystals, our DFT code's and VASP's mean charges of an element differed by 0.01 e in the median, and by about 0.3 e at most, in perchlorates, where our DFT code's match a calculation with all the electrons."}, "notes": ["Sites are numbered by element in the order of the structure's list, and are given only where an element's atoms differ by 0.05 e or more.", "A Bader charge is not an oxidation state: in a salt it's usually smaller, and in an alloy it also counts how the atoms share the space.", "Our own script averages the atoms' charges, and gives any maximum of the density on a bond between two like atoms of a non-metal or metalloid to those atoms.", "Electrons between the atoms, as in an electride, count as an atom's unless the density has a maximum there."], "values": {"mean_charges_e": {"La": 1.55, "Ni": -0.12, "Ge": -0.08, "P": -0.84}, "charges_of_unlike_sites_e": {"Ni1": -0.01, "Ni2": 0.0, "Ni3": -0.24, "P1": -0.69, "P2": -0.92}, "mean_basin_volumes_Å3": {"La": 19.3, "Ni": 12.5, "Ge": 15.6, "P": 17.6}}, "structure": {"cell": {"a": 4.081, "c": 9.439}, "sites": [["La", "2g", 0, 0.5, 0.2452], ["Ni", "1a", 0, 0, 0], ["Ni", "1b", 0.5, 0.5, 0], ["Ni", "2g", 0, 0.5, 0.6237], ["Ge", "1c", 0.5, 0.5, 0.5], ["P", "1d", 0, 0, 0.5], ["P", "2g", 0, 0.5, 0.8745]], "relaxed_in": "r²SCAN", "starting_structure": "a calculated one from the Alexandria database"}, "ground_state": {"method": "r²SCAN", "program": "our DFT code", "energy_above_hull_meV_per_atom": 31, "magnetic_order": "none"}, "run_times": {"this_property": ["Our DFT code, r²SCAN single point with Bader charges (10 atoms, 576 k-points): 55 s on 4 vCPUs (AMD EPYC)."]}}